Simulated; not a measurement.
{"formula": "NaEuAlH6", "space_group": "F-43m", "property": "magnetic ordering temperature, exchange couplings and magnons", "method": {"name": "r²SCAN+U (U = 5.4 eV on Eu) linear response, with a classical Monte Carlo", "program": "The DFT code and UppASD 6.0.2", "known_error": "It gave 0.5 to 2.9 times the measured one, and came within a quarter for none."}, "notes": ["The spins are turned slightly, with all the electrons free to relax, and the energy is mapped on E = −Σ J e·e over pairs of unit vectors, so a positive J favours parallel spins.", "The magnons are from linear spin-wave theory without anisotropy.", "The Curie–Weiss temperature is much rougher than an ordering temperature, and can have the wrong sign where couplings compete.", "A coupling's neighbours are the number of such pairs that an atom of its first site has, on average.", "With the same couplings, quantum spins S would have mean-field and Curie–Weiss temperatures (S + 1)/S times as large as these classical ones.", "The model leaves out the spins' dipolar energy, which matters where they order at a few kelvin.", "With a U the couplings and magnons may still be too strong. Classical spins order too low, which can hide that in the temperature.", "The remaining notes are on the crystal's structure and ground state.", "r²SCAN can make the volume of a compound of divalent Eu 5% too small.", "r²SCAN puts europium's filled 4f states too high, so the real gap may be much wider than r²SCAN's.", "r²SCAN can choose the wrong magnetic order, or give one to a crystal that really has none."], "caution": "The crystal's structure or ground state is in some doubt; see the notes after the results.", "values": {"curie_temperature_K": 15, "mean_field_temperature_K": 19, "curie_weiss_temperature_K": 19, "model_keeps_the_order": true, "magnon_bandwidth_meV": 1.9, "spin_wave_stiffness_meV_Å2": 6.2, "exchange_stiffness_pJ_per_m": 0.18, "mean_spins_with_what_they_induce_μB": {"Eu": 7.0}, "chief_couplings": [{"pair": "Eu–Eu", "distance_Å": 5.15, "neighbours": 12, "J_meV": 0.42}]}, "structure": {"cell": {"a": 7.289}, "sites": [["Na", "4a", 0, 0, 0], ["Eu", "4b", 0.5, 0.5, 0.5], ["Al", "4c", 0.25, 0.25, 0.25], ["H", "24g", 0.0125, 0.25, 0.25]], "relaxed_in": "r²SCAN", "starting_structure": "a calculated one, made by putting other elements into a structure from the Materials Project or the Crystallography Open Database and relaxing it with the learned potential PET-OMat"}, "ground_state": {"method": "r²SCAN", "program": "dft", "energy_above_hull_meV_per_atom": 10, "magnetic_order": "ferromagnetic"}, "notes_on_the_results": {"notes": ["Europium's couplings are weak, so they can be sensitive to the PAW data, to the U, and to the orbitals on which that acts, which here are orthogonalised pseudo-atomic ones.", "In this calculation it is an insulator.", "All of one atom's couplings add up to: Eu +4.95 meV. The model fades them out between 7 and 14 Å, and each sum is of the faded ones, though the chief couplings are given whole.", "In the model this order is stable against every small turn, so no spiral, canting or other order lies lower.", "The response is on a k-mesh of 216 points, with a smearing of 0.05 eV.", "The remaining notes are on the crystal's structure and ground state.", "The gap depends on the magnetic order: on the k-points of the final runs in r²SCAN, an order with opposed spins at +7.3 meV per Eu has a gap about 0.3 eV wider than the given order's."]}, "run_times": {"this_property": ["r²SCAN+U single point (9 atoms, 6×6×6 k-mesh, spin-polarised, light settings): 7 s on 4 vCPUs (Intel Xeon).", "r²SCAN+U single point with exchange couplings (9 atoms, 6×6×6 k-mesh, spin-polarised): 2.2 min on 4 vCPUs (Intel Xeon).", "UppASD, classical Heisenberg Monte Carlo temperature scan with the model's ground state and spin waves (1 spin and 67 couplings per cell, supercells of some thousands of spins): 81 s on 2 vCPUs (Intel Xeon).", "Together these used 12 vCPU-minutes."]}}